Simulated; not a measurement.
{"formula": "Sr13Ca2", "space_group": "P-1", "property": "relaxed structure and formation energy", "method": {"name": "r²SCAN", "program": "dft", "known_error": "On alloys and other crystals with few anions or none in our tests, it missed measured formation enthalpies by 0.05 eV per atom and volumes by 1.5% on average. Its competing phases and elements may have used any of our builds. Put on one zero, their energies agreed within 0.13 meV per atom in nine of ten, but about one magnetic run in fifty ended in another state."}, "notes": ["A learned potential took the relaxation's first steps, and DFT finished it. No distortion of lower symmetry was looked for, except any that an order of spins or orbitals brings, so the crystal may be unstable against one.", "A label such as Sr1 counts that element's sites, in the structure's order."], "caution": "Some of these results are doubtful; see the notes after them.", "values": {"formation_energy_eV_per_atom": null, "cohesive_energy_eV_per_atom": 1.86, "band_gap_eV": 0.0, "states_at_fermi_level_per_eV_per_atom": 0.4, "unenhanced_sommerfeld_coefficient_mJ_per_K2_per_mol_of_atoms": 0.95, "density_g_per_cm3": 2.44, "volume_Å3_per_atom": 55.31, "magnetic_order": "ferrimagnetic", "kind_of_order_is_decided_in_this_method": true, "net_moment_μB_per_formula_unit": 0.24, "dimensions_of_bonding": 3, "is_polar": false, "nearest_neighbours_Å": {"Sr–Ca": 4.2, "Sr–Sr": 4.21}, "neighbours": {"Sr1, Sr4 and Sr7": "10 Sr at 4.21 to 4.33 Å and 2 Ca at 4.26 to 4.30 Å [cuboctahedron]", "Sr2": "2 Ca at 4.20 Å and 10 Sr at 4.23 to 4.36 Å [cuboctahedron]", "Sr3": "11 Sr at 4.25 to 4.36 Å and 1 Ca at 4.26 Å [cuboctahedron]", "Sr5": "12 Sr at 4.26 to 4.34 Å [cuboctahedron]", "Sr6": "9 Sr at 4.21 to 4.33 Å and 3 Ca (1 at 4.22, 1 at 4.23 and 1 at 4.28 Å) [cuboctahedron]", "Ca": "11 Sr at 4.20 to 4.30 Å and 1 Ca at 4.23 Å [cuboctahedron]"}, "energy_above_hull_meV_per_atom": null}, "structure": {"cell": {"a": 7.4, "b": 10.477, "c": 12.839, "alpha": 57.02, "beta": 95.57, "gamma": 90.1}, "sites": [["Sr", "1a", 0, 0, 0], ["Sr", "2i", 0.1323, 0.4675, 0.7935], ["Sr", "2i", 0.1994, 0.1964, 0.2006], ["Sr", "2i", 0.263, 0.9326, 0.5986], ["Sr", "2i", 0.3333, 0.6644, 1.0015], ["Sr", "2i", 0.3959, 0.3987, 0.4041], ["Sr", "2i", 0.4663, 0.1342, 0.7978], ["Ca", "2i", 0.067, 0.7308, 0.4007]], "relaxed_in": "r²SCAN", "before_relaxation": {"source": "a calculated one from the Alexandria database", "space_group": "P-1", "cell": {"a": 7.813, "b": 10.495, "c": 10.523, "alpha": 66.32, "beta": 82.18, "gamma": 82.33}, "sites": [["Sr", "1a", 0, 0, 0], ["Sr", "2i", 0.1343, 0.4686, 0.7882], ["Sr", "2i", 0.199, 0.2035, 0.1961], ["Sr", "2i", 0.2619, 0.9335, 0.5962], ["Sr", "2i", 0.3302, 0.6659, 0.9998], ["Sr", "2i", 0.3875, 0.4023, 0.4032], ["Sr", "2i", 0.4721, 0.1329, 0.7976], ["Ca", "2i", 0.0662, 0.7378, 0.3963]]}}, "notes_on_the_results": {"notes": ["The energy above the hull has no value, since the competing phases weren't searched for spins that no one atom holds, which could lower them too. Nor were the elements, so the formation energy, which such spins could change by much of its size, has no value either.", "The states at the Fermi level are averaged over about 0.1 eV. Its bands overlap so little that this average may be what gives it most of them, so they and the Sommerfeld coefficient are only rough.", "The crystal's relaxation moved far from the starting structure.", "The spin density's absolute value adds up to 8.72 μB per formula unit, and the moments within atomic spheres, without their signs, to 0.28. Before it's relaxed, this state lies 38 meV per atom below the one without spin. DFT often gives a metal weak moments that the real one lacks, so this one's may not be real.", "Any gap is under 0.05 eV, as the valence and conduction bands touch or nearly do."]}, "run_times": {"relaxation_and_ground_state": ["The learned potential PET-MAD, first guess at the structure, which DFT may not use (15 atoms): 11 s on 4 vCPUs (AMD EPYC).", "r²SCAN single point, 3 runs (15 atoms): from 12 s (48 k-points, light settings) to 62 s (48 k-points, spin-polarised, light settings) on 16 vCPUs (AMD EPYC), summing to 1.7 min.", "r²SCAN relaxation, 3 runs (15 atoms): from 38 s (54 k-points, 6 steps) to 84 s (60 k-points, 13 steps) on 16 vCPUs (AMD EPYC), summing to 2.9 min.", "r²SCAN single point, 2 runs (15 atoms, 120 k-points, spin-polarised): 7.7 to 41 min each on 16 vCPUs (Intel Xeon).", "r²SCAN single point, 20 runs: from 18 s (15 atoms, 32 k-points, light settings) to 16 min (30 atoms, 16 k-points, spin-polarised, light settings) on 4 vCPUs (Intel Xeon), summing to 2.7 h.", "r²SCAN relaxation (15 atoms, 120 k-points, spin-polarised, 4 steps): 18 min on 16 vCPUs (Intel Xeon).", "r²SCAN single point with band energies, 3 runs (15 atoms, 120 k-points, spin-polarised): from 11 min (bands at 60 k-points) to 21 min (bands at 174 k-points) on 16 vCPUs (Intel Xeon), summing to 44 min.", "Together these used 41 vCPU-hours."]}}